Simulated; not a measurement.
{"formula": "SeO2", "space_group": "Pmc2_1", "property": "surface energy and band edges", "of": {"face": "(1 0 0)", "termination": "half a plane of SeO, with O at 1.27 Å beneath it as cut"}, "method": {"name": "r²SCAN+rVV10 on a slab, with HSE06 for the band edges that are marked so", "program": "dft", "known_error": "In our tests on ten faces, ionisation energies were on average 0.4 eV off in HSE06 and 0.8 in r²SCAN, and up to 1.1 and 1.7 too low (MgO), and seven faces' affinities 0.3 and 0.4 eV off on average, and up to 0.9 and 1.2; the surface energy is untested."}, "notes": ["Layers, chains or molecules can stay where the learned potential left them, with forces under the limit, so the outer atoms' moves are unsure.", "The cut leaves half of one plane on each side, and a face that ends in a whole plane can have very different values.", "The cut breaks 6.1 Se–O (1.81 Å) bonds per nm², for the two new faces together.", "The slab is bare and stoichiometric. A learned potential (PET-OMat) chose its cut and starting positions, from which r²SCAN+rVV10 relaxed it, with its middle held. A reconstruction may have been missed.", "The remaining notes are on the crystal's structure and ground state.", "The gap in r²SCAN+rVV10 is typically 20 to 30% too narrow, by our tests."], "values": {"surface_energy_J_per_m2": 0.44, "ionisation_energy_eV": 7.36, "electron_affinity_eV": 3.2, "ionisation_energy_hse06_eV": 8.02, "electron_affinity_hse06_eV": 2.82, "gap_at_face_eV": 4.15, "tensile_surface_stress_averaged_over_directions_N_per_m": -0.4, "outer_atoms_move_out_from_slab_middle_A": {"Se": -0.59, "O": -0.45}}, "structure": {"cell": {"a": 5.082, "b": 4.487, "c": 7.329}, "sites": [["Se", "2a", 0, 0.1265, 0], ["Se", "2b", 0.5, 0.2542, 0.3788], ["O", "2a", 0, 0.2679, 0.205], ["O", "2b", 0.5, 0.3906, 0.9222], ["O", "4c", 0.2506, 0.1493, 0.5427]], "relaxed_in": "r²SCAN+rVV10", "starting_structure": "a calculated one from the Materials Project", "slab": {"atoms": 48, "thickness_A": 20.3, "surface_cell": {"a": 4.49, "b": 7.33, "gamma": 90.0}}}, "ground_state": {"method": "r²SCAN+rVV10", "program": "dft", "energy_above_hull_meV_per_atom": 0, "magnetic_order": "none"}, "notes_on_the_results": {"notes": ["Relaxing forms new Se–O bonds of 1.80 Å in place of severed ones."]}, "run_times": {"this_property": ["The learned potential PET-OMat, first guess at the structure, which DFT may not use (12 atoms): 9 s on 4 vCPUs (Intel Xeon).", "The learned potential PET-OMat, screening and relaxations of candidate slabs, 3 runs (at most 128 atoms): from 2.3 min (1 face) to 14 min (13 faces) on 16 vCPUs (AMD EPYC), summing to 21 min.", "r²SCAN+rVV10 relaxation in a fixed cell, 4 runs (cell with vacuum): from 39 s (60 atoms, 12 k-points, 7 steps) to 73 s (48 atoms, 12 k-points, 13 steps) on 16 vCPUs (AMD EPYC), summing to 3.7 min.", "r²SCAN+rVV10 relaxation in a fixed cell, 2 runs (36 atoms, 12 k-points, cell with vacuum): 57 s (6 steps) and 3.7 min (8 steps) on 4 vCPUs.", "r²SCAN+rVV10 single point, 4 runs (cell with vacuum): from 19 s (48 atoms, 9 k-points) to 25 s (72 atoms, 9 k-points) on 16 vCPUs (AMD EPYC), summing to 88 s.", "r²SCAN+rVV10 single point, 8 runs: from 6 s (12 atoms, 72 k-points) to 3.0 min (36 atoms, 12 k-points, cell with vacuum) on 4 vCPUs, summing to 6.0 min.", "r²SCAN+rVV10 single point with band energies, 3 runs (cell with vacuum): from 52 s (60 atoms, 12 k-points, bands at 22 k-points) to 64 s (72 atoms, 9 k-points, bands at 16 k-points) on 16 vCPUs (AMD EPYC), summing to 2.9 min.", "r²SCAN+rVV10 single point with band energies (12 atoms, 54 k-points, bands at 1 k-point): 9 s on 4 vCPUs (AMD EPYC).", "HSE06 single point with band energies (12 atoms, 54 k-points, bands at 5 k-points): 22 s on 16 vCPUs (AMD EPYC).", "HSE06 single point, 3 runs (cell with vacuum): from 3.5 min (36 atoms, 6 k-points) to 7.8 min (48 atoms, 4 k-points) on 16 vCPUs (AMD EPYC), summing to 15 min.", "Together these used 12 vCPU-hours.", "These runs were for 3 cuts of its faces together."]}}